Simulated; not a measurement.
{"formula": "Pd3P2S8", "space_group": "P-3m1", "property": "point defect", "of": {"defect": "S vacancy", "site": ["S", "2d", "1/3", "2/3", 0.5972]}, "method": {"name": "r²SCAN+rVV10 supercell at one k-point, searched from several starting structures in PBEsol, corrected for its size, and set against HSE06's band edges", "program": "VASP 6.6.1, with our DFT code for the band edges and the permittivity, and pydefect 0.10.1 for the correction", "known_error": "Seven anion vacancies' levels were 0.6 eV from measured ones on average; formation energies were 0.5 eV off for Schottky and Frenkel pairs, nearly all in halides, and a like calculation of neutral oxygen vacancies was 0.8 eV off."}, "notes": ["The remaining notes are on the crystal's structure and ground state.", "The gap in r²SCAN+rVV10 is typically 20 to 30% too narrow, by our tests."], "structure": {"cell": {"a": 6.882, "c": 7.242}, "sites": [["Pd", "3e", 0.5, 0, 0], ["P", "2d", "1/3", "2/3", 0.3333], ["S", "2d", "1/3", "2/3", 0.5972], ["S", "6i", 0.1794, 0.8206, 0.1872]], "relaxed_in": "r²SCAN+rVV10", "starting_structure": "a measured one from the Crystallography Open Database"}, "values": {"host_band_gap_eV": 2.6, "stable_charges": [0], "transition_levels": [], "formation_energy_with_fermi_level_at_valence_band_top_eV": {"0": 0.87, "-1": 3.7}, "formation_energy_with_fermi_level_in_mid_gap_eV": 0.87, "growth_for_these_energies": {"favours_the_defect": "most", "chemical_potentials_from_elements_at_0_K_eV": {"S": -0.18}, "in_equilibrium_with": ["solid PdPS from the Materials Project", "solid PdS from the Materials Project"]}, "opposite_growth": {"chemical_potentials_from_elements_at_0_K_eV": {"S": 0.0}, "in_equilibrium_with": ["elemental S"], "adds_to_formation_energy_eV": 0.19}}, "ground_state": {"method": "r²SCAN+rVV10", "program": "our DFT code", "energy_above_hull_meV_per_atom": 0, "magnetic_order": "none"}, "notes_on_the_results": {"notes": ["Charges from +2 to −2 were calculated, in a supercell of 52 atoms whose images lie 10.0 Å apart. There, at one mean-value k-point, away from Γ, VASP relaxed eight defect structures with PBEsol, and then, with r²SCAN+rVV10, the best at each charge that the defect held. A relaxation stops, often at its first step in the second functional, once it is predicted to gain under 4 meV more in the first or 8 meV in the second, and that gain is counted. One that runs out of steps may have up to 50 meV left. The size correction (after Kumagai and Oba) uses a static permittivity of 6.9 to 8.1 by axis. Of two sites it is on the one that is lowest at a charge of +2, by 1.17 eV in PBEsol. Its other charges were started only there, and on another site its levels may differ.", "Aligned by the mean electrostatic potential, HSE06's valence-band top lies 0.57 eV below r²SCAN+rVV10's, and its conduction-band bottom 0.36 eV above r²SCAN+rVV10's, whose gap is 1.67 eV with the supercell's settings. Unless it is said below, a deep level stays put while those edges move, so its depth changes by that edge's shift.", "The defect is neutral at every Fermi level, with no level in the gap. No negative state was found to be stable in the gap (though the crossing (0/−1) lies only 0.24 eV inside the conduction band).", "At a charge of 0, its nearest P (at first 1.91 Å away) moves about 0.15 Å inwards.", "At a charge of −1, where it isn't stable, the last carriers may be the band's own, which only so small a cell holds near the defect. In such a compound of Pd, HSE06's gap may be too wide as well as too narrow, and the levels' depths err with it. The edges' error also passes into the formation energies of charged states, and of those with a shallow or localised carrier."]}, "run_times": {"this_property": ["Our DFT code, r²SCAN single point, 2 runs (13 atoms): 10 s (48 k-points) and 12 s (144 k-points) on 4 vCPUs (AMD EPYC).", "Our DFT code, r²SCAN single point with band energies, 3 runs (13 atoms): from 9 s (48 k-points, bands at 19 k-points) to 13 s (48 k-points, bands at 40 k-points) on 4 vCPUs (AMD EPYC), summing to 33 s.", "Our DFT code, HSE06 single point (13 atoms, 48 k-points): 34 s on 16 vCPUs (AMD EPYC).", "Our DFT code, r²SCAN DFPT Γ-point phonons, permittivity and Born charges with their ground state (13 atoms, 4×4×4 k-mesh, further k-points of its own for the field's response): 40 s on 16 vCPUs (AMD EPYC).", "pydefect, finite-size charge corrections, 9 runs: 2 to 3 s each on 4 vCPUs (AMD EPYC), summing to 22 s.", "Its runs, timed or not, include those on the perfect crystal, and any on an element, but not those behind its hull of competing phases."]}}